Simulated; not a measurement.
{"formula": "Ga7BN8", "space_group": "Cm", "property": "band gap's change with temperature", "method": {"name": "the non-adiabatic theory of Allen, Heine and Cardona, with r²SCAN's electrons and harmonic phonons from displaced atoms in a supercell, and a learned potential's thermal expansion", "program": "VASP 6.6.1, with our DFT code for the Born charges, the electronic permittivity and the expansion's effect on the gap; UPET 0.3.1 for the learned potentials; phonopy 4.13.0 to test the phonons; and our own scripts for the force constants, the longest polar waves, Fröhlich's estimate and the expansion", "known_error": "In our tests on tetrahedral group IV, III–V and II–VI semiconductors, 12 slopes near 300 K were typically 12% off measurement, mostly too gentle, and 15 zero-point shifts 40% off (most against the values in Miglio et al., arXiv:2011.12765), mostly too large in size, but other crystals may err far more: in LiH the method missed nearly all of the gap's measured fall from 0 to 300 K."}, "notes": ["Each shift, and each change of the cell, is from the static crystal, whose atoms are at rest. A band edge's shift is positive upward in energy. The edges' wave vectors are the ground state's, and a real or warm crystal may order its valleys otherwise. Excitons, spin–orbit coupling and the phonons' anharmonicity are left out.", "The thermal expansion is by the quasi-harmonic approximation to first order, in the learned potential PET-OMAD, on a structure that the potential relaxed and DFT didn't. Its strains are put on the cell that is given, and DFT gives their effect on the gap.", "Such potentials' expansions are typically 10 to 20% off measurement, and sometimes far more, and they often err on which axis expands more.", "The phonons were calculated in one supercell, of 64 atoms and with one wave vector for its electrons, and interpolated to a mesh of 12×12×12, with a correction for longer polar waves.", "A broadening of the levels by 20 meV leaves the polar phonons' part of the slope unsure by about 20%, and usually too steep.", "The interpolation has the atoms' dipoles but not their quadrupoles, which overstates the piezoelectric coupling to sound, and can steepen the gap's fall by a few hundredths of a meV/K.", "Fröhlich's binding, αħω, is what the field of the polar phonons alone would give a carrier at its band edge, and is only for comparison. Its mass is the square of the mean of √m over directions and over the edge's bands, a polar phonon's energy from the edge.", "The gap at 300 K is the ground state's gap plus the shift, so it has that gap's error.", "The remaining notes are on the crystal's structure and ground state.", "The gap in r²SCAN is typically 20 to 30% too narrow, by our tests."], "structure": {"cell": {"a": 10.127, "b": 6.215, "c": 7.377, "beta": 133.1}, "sites": [["Ga", "2a", 0, 0, 0], ["Ga", "2a", 0.0972, 0, 0.6761], ["Ga", "2a", 0.5184, 0, 0.0025], ["Ga", "4b", 0.2661, 0.2506, 0.5136], ["Ga", "4b", 0.3446, 0.2446, 0.1737], ["B", "2a", 0.5934, 0, 0.6744], ["N", "2a", 0.3287, 0, 0.0038], ["N", "2a", 0.4301, 0, 0.6711], ["N", "2a", 0.792, 0, 0.9683], ["N", "2a", 0.9101, 0, 0.6752], ["N", "4b", 0.0777, 0.2775, 0.5267], ["N", "4b", 0.1548, 0.2452, 0.1754]], "relaxed_in": "r²SCAN", "starting_structure": "an ordered model of a disordered alloy, made by putting other elements into a structure from the Materials Project or the Crystallography Open Database and relaxing it with the learned potential PET-OMat"}, "values": {"slope_at_300_K_meV_per_K": -0.38, "zero_point_shift_meV": -273, "shift_at_300_K_meV": -329, "change_from_0_to_300_K_meV": -56, "band_gap_at_300_K_in_r²SCAN_eV": 2.21, "by_vibrations_at_a_fixed_lattice": {"slope_at_300_K_meV_per_K": -0.3, "zero_point_shift_meV": -223, "shift_at_300_K_meV": -269}, "by_thermal_expansion": {"slope_at_300_K_meV_per_K": -0.08, "zero_point_shift_meV": -50, "shift_at_300_K_meV": -60}, "valence_edge_at_a_fixed_lattice": {"slope_at_300_K_meV_per_K": 0.12, "zero_point_shift_meV": 118, "shift_at_300_K_meV": 137}, "conduction_edge_at_a_fixed_lattice": {"slope_at_300_K_meV_per_K": -0.17, "zero_point_shift_meV": -105, "shift_at_300_K_meV": -132}, "frohlich_coupling": {"hole": 1.3, "electron": 0.51}, "frohlich_binding_meV": {"hole": 119, "electron": 47}, "frohlich_mass_m_e": {"hole": 1.5, "electron": 0.23}, "mean_electronic_permittivity": 5.4, "mean_static_permittivity": 10.3, "mean_polar_phonon_meV": 92, "mean_phonon_meV": 56, "rms_displacement_along_one_axis_pm": {"B": {"0 K": 5.4, "300 K": 6.4}, "N": {"0 K": 4.8, "300 K": 6.0}, "Ga": {"0 K": 3.4, "300 K": 5.6}}, "volume_change_in_a_learned_potential_percent": {"0 K": 0.84, "300 K": 1.02}, "axes_change_at_300_K_in_a_learned_potential_percent": {"a": 0.26, "b": 0.35, "c": 0.33}}, "ground_state": {"method": "r²SCAN", "program": "our DFT code", "energy_above_hull_meV_per_atom": 136, "band_gap_eV": 2.54, "magnetic_order": "none"}, "notes_on_the_results": {"notes": ["A second learned potential, PET-MAD, gives its own expansion, likewise of a structure that it relaxed, which moves the gap by −47 meV at 0 K and −57 meV at 300 K, with a slope of −0.075 meV/K.", "Halving that mesh moves the shifts at 0 and 300 K by 19 and 16 meV, and the slope by 0.03 meV/K.", "In VASP's runs for the vibrations, the gap between the wave vectors of the ground state's edges is 2.51 eV before any shift."]}, "run_times": {"this_property": ["Our DFT code, r²SCAN single point (16 atoms, 100 k-points): 13 s on 4 vCPUs (AMD EPYC).", "Our DFT code, r²SCAN single point, 7 runs (16 atoms, 245 k-points): 7 to 16 s each on 16 vCPUs (AMD EPYC), summing to 71 s.", "Our DFT code, r²SCAN DFPT permittivity and Born charges with their ground state (16 atoms, 100 k-points, 100-point k-mesh for the density and further k-points of its own for the field's response): 20 s on 16 vCPUs (AMD EPYC).", "The learned potential PET-OMAD, relaxation, and quasi-harmonic phonons in supercells (16-atom unit cell): 1.9 min on 16 vCPUs (AMD EPYC).", "Our DFT code, r²SCAN single point with band energies (16 atoms, 63 k-points, bands at 63 k-points): 12 s on 4 vCPUs (AMD EPYC).", "Our DFT code, r²SCAN single point with band energies, 6 runs (16 atoms, 63 k-points, bands at 63 k-points): 7 to 10 s each on 16 vCPUs (AMD EPYC), summing to 48 s.", "The learned potential PET-MAD, relaxation, and quasi-harmonic phonons in supercells (16-atom unit cell): 87 s on 16 vCPUs (Intel Xeon)."]}}